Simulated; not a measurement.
{"formula": "Mg4Pd3Zn", "space_group": "P4/mmm", "property": "optical response and colour of a metal", "method": {"name": "r²SCAN", "program": "dft", "known_error": "In our tests on 21 metals, its reflectance near 633 nm missed the measured one by 4 percentage points in the median, but by 19 to 28 in copper, TiN and AuAl₂, and in an earlier test by 38 in VN."}, "notes": ["The spectrum is that of independent particles, without local fields or spin–orbit coupling. The free electrons' damping isn't calculated, but taken as 0.1 eV. The transitions between bands are smeared by 0.1 eV, and their lifetimes, which would smooth peaks and dips, are left out.", "A reflectance is a flat surface's at normal incidence, and the colour is that of its mirror reflection in daylight. They and ε are means over polarisations. The film is free-standing and has that mean ε, and the sunlight is AM1.5G. The sphere is far smaller than the wavelength, and a value for a range is a mean over photon energy. The dip is the lowest clear local minimum from 390 to 750 nm, and its place is only rough.", "The lowest plasmon is taken as the first energy at which ε₁ rises through zero with an ε₂ under 2, or under 5 if that zero is sharp. The strongest peak of energy loss can lie far higher."], "structure": {"cell": {"a": 3.153, "c": 12.935}, "sites": [["Mg", "2g", 0, 0, 0.1224], ["Mg", "2g", 0, 0, 0.3659], ["Pd", "1c", 0.5, 0.5, 0], ["Pd", "2h", 0.5, 0.5, 0.2454], ["Zn", "1d", 0.5, 0.5, 0.5]], "relaxed_in": "r²SCAN", "starting_structure": "a calculated one from the Alexandria database"}, "values": {"unscreened_plasma_energy_of_free_electrons_eV": 6.58, "least_unscreened_plasma_energy_over_polarisations_eV": 5.96, "polarisation_of_plasmon_and_onset": "across c", "lowest_plasmon_eV": 7.94, "interband_onset_eV": null, "reflectance_percent": {"450 nm": 72, "550 nm": 70, "633 nm": 74, "650 nm": 76}, "permittivity_at_633_nm": {"ε1": -14, "ε2": 11}, "dip_in_reflectance": {"wavelength_nm": 570, "reflectance_percent": 68}, "interband_ε2": {"0.5 eV": 77, "0.75 eV": 59, "1 eV": 31, "1.25 eV": 25, "1.5 eV": 15, "2 eV": 11, "3 eV": 5.2, "5 eV": 3.5}, "plasmonic_quality_−ε1/ε2_at_633_nm": 1.2, "colour_CIELAB": {"L*": 87, "a*": 0, "b*": -1, "C*": 1}, "sunlight_absorbed_by_an_opaque_piece_percent": 22, "daylight_through_a_10_nm_film_percent": 29, "width_of_hyperbolic_range_eV": 0.0, "absorption_of_a_small_sphere_in_water_um2_per_um3": {"400 to 700 nm": 21, "700 to 1350 nm": 2.5}, "mean_interband_ε2_from_800_to_2500_nm": 39}, "ground_state": {"method": "r²SCAN", "program": "dft", "energy_above_hull_meV_per_atom": 21, "magnetic_order": "none"}, "notes_on_the_results": {"notes": ["The free electrons' plasma energy is 6.58 eV (6.9 across c and 6.0 along c). The plasmon is given for light polarised across c, where the crystal conducts best. With the transitions between bands, the lowest plasmon lies at 7.94 eV, where that polarisation's ε₁ rises through zero and ε₂, with the free electrons' part, is 1.9. By axis, the lowest plasmons are: 7.94 eV across c and none under 8 eV along c.", "For light polarised across c, the ε₂ of the transitions between bands is already over 1 at 0.3 eV, the lowest energy that is looked at, so no onset is given. A clear window, in which it stays under 1 just above the plasmon, is looked for only where the plasmon lies under 5 eV.", "At 633 nm, depending on the polarisation, it reflects 75% across c and 70% along c, a contrast of 5 points.", "The absorption of a small sphere of it in water has no strong, clear peak between 0.5 and 5 eV, but rises to 150 μm² per μm³ by 5 eV. The sphere's plasmon needs ε₁ near −3.5 and a small ε₂."]}, "run_times": {"this_property": ["r²SCAN single point with independent-particle optics (8 atoms, 484 k-points, 242-point k-mesh for the optics, 110 bands, k·p interpolation between the k-points): 93 s on 4 vCPUs (AMD EPYC)."]}}